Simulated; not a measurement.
{"formula": "MnC6O2N6H8", "space_group": "C2/m", "property": "infrared spectrum", "method": {"name": "r²SCAN+rVV10, from the harmonic vibrations at Γ and the Born charges, with those charges from Berry phases, and with the electronic permittivity in HSE06", "program": "dft", "known_error": "In our tests of r²SCAN on 200 measured infrared and Raman lines of 41 crystals, half of the frequencies were within 1.6% and nine in ten within 7%, soft ones worst, but no intensity was compared with a measurement; none of those tests was on a magnet."}, "notes": ["In our tests HSE06's electronic permittivity was 5% below the measured one in MnO, and 7 to 25% below PBEsol+U's in four oxides.", "By symmetry, the optical modes are 19Ag + 14Bg, seen in Raman spectra alone; and 14Au + 19Bu, seen in infrared spectra alone.", "Only a few kinds of bond are examined in naming a mode's motion, so it may also stretch others.", "The magnetic order has less symmetry than the atoms, and the modes are averaged over its domains, so any splitting that it causes is left out.", "The lines are at their harmonic, transverse frequencies, and a negative one is imaginary. Stability away from Γ wasn't calculated. Intensities are areas, averaged over directions and for a mole of the formula as it's written. A relative one has the largest as 100, and is null where symmetry forbids the line. Brackets give the direction of the field that is absorbed. Only the main shares of the kinetic energy are given.", "Harmonic stretches of bonds to H lie several per cent above the real ones.", "The remaining notes are on the crystal's structure and ground state.", "Without a U, the gap in r²SCAN+rVV10 of a compound with moments on an open d shell can be several times too narrow.", "r²SCAN+rVV10 can choose the wrong magnetic order, or give one to a crystal that really has none."], "caution": "Some of these results are doubtful; see the notes after them.", "structure": {"cell": {"a": 12.052, "b": 7.484, "c": 6.427, "beta": 119.76}, "sites": [["Mn", "2a", 0, 0, 0], ["C", "4i", 0.2367, 0, 0.8848], ["C", "8j", 0.0835, 0.3486, 0.3563], ["O", "4i", 0.1918, 0, 0.0532], ["N", "4i", 0.377, 0, 0.5324], ["N", "8j", 0.0536, 0.2063, 0.2729], ["H", "4i", 0.1532, 0, 0.706], ["H", "4i", 0.2632, 0, 0.2182], ["H", "8j", 0.2064, 0.3801, 0.0928]], "relaxed_in": "r²SCAN+rVV10", "starting_structure": "a measured one from the Crystallography Open Database"}, "values": {"infrared_active_lines": 33, "strongest_line_cm-1": 2257, "its_intensity_km_per_mol": 4641, "total_intensity_km_per_mol": 11421, "highest_polar_longitudinal_frequency_cm-1": 3434, "lines": [{"frequency_cm-1": -41, "symmetry": "Bg", "relative_intensity": null, "raman_active": true, "kinetic_energy": "O 53%, N 32%"}, {"frequency_cm-1": 53, "symmetry": "Au (∥ b)", "relative_intensity": 0, "raman_active": false, "kinetic_energy": "O 41%, H 29%, C 20%", "motion": "turns CH₄O groups"}, {"frequency_cm-1": 56, "symmetry": "Bg", "relative_intensity": null, "raman_active": true, "kinetic_energy": "N 69%, C 27%", "motion": "shifts C₂N₃ groups"}, {"frequency_cm-1": 68, "symmetry": "Bu (⊥ b)", "relative_intensity": 0, "raman_active": false, "kinetic_energy": "N 60%, C 24%", "motion": "turns C₂N₃ groups"}, {"frequency_cm-1": 74, "symmetry": "Au (∥ b)", "relative_intensity": 0, "raman_active": false, "kinetic_energy": "C 35%, N 33%, H 19%"}, {"frequency_cm-1": 79, "symmetry": "Ag", "relative_intensity": null, "raman_active": true, "kinetic_energy": "N 39%, C 38%, O 15%"}, {"frequency_cm-1": 92, "symmetry": "Bg", "relative_intensity": null, "raman_active": true, "kinetic_energy": "C 62%, H 33%"}, {"frequency_cm-1": 92, "symmetry": "Au (∥ b)", "relative_intensity": 0, "raman_active": false, "kinetic_energy": "N 48%, C 22%, O 18%"}, {"frequency_cm-1": 108, "symmetry": "Ag", "relative_intensity": null, "raman_active": true, "kinetic_energy": "C 52%, N 31%, H 17%"}, {"frequency_cm-1": 115, "symmetry": "Bu (⊥ b)", "relative_intensity": 0, "raman_active": false, "kinetic_energy": "C 41%, H 18%, Mn 18%"}, {"frequency_cm-1": 132, "symmetry": "Bg", "relative_intensity": null, "raman_active": true, "kinetic_energy": "H 44%, N 31%"}, {"frequency_cm-1": 136, "symmetry": "Au (∥ b)", "relative_intensity": 0, "raman_active": false, "kinetic_energy": "H 57%, N 21%"}, {"frequency_cm-1": 148, "symmetry": "Ag", "relative_intensity": null, "raman_active": true, "kinetic_energy": "N 66%, C 28%"}, {"frequency_cm-1": 149, "symmetry": "Bg", "relative_intensity": null, "raman_active": true, "kinetic_energy": "H 46%, O 28%, N 21%"}, {"frequency_cm-1": 149, "symmetry": "Bu (⊥ b)", "relative_intensity": 2, "raman_active": false, "kinetic_energy": "N 55%, Mn 19%, C 18%"}, {"frequency_cm-1": 159, "symmetry": "Au (∥ b)", "relative_intensity": 4, "raman_active": false, "kinetic_energy": "Mn 33%, N 32%, H 18%"}, {"frequency_cm-1": 172, "symmetry": "Bg", "relative_intensity": null, "raman_active": true, "kinetic_energy": "N 70%, C 26%"}, {"frequency_cm-1": 179, "symmetry": "Ag", "relative_intensity": null, "raman_active": true, "kinetic_energy": "C 40%, O 28%, N 24%", "motion": "shifts CH₄O groups"}, {"frequency_cm-1": 195, "symmetry": "Ag", "relative_intensity": null, "raman_active": true, "kinetic_energy": "N 56%, C 25%"}, {"frequency_cm-1": 195, "symmetry": "Bu (⊥ b)", "relative_intensity": 0, "raman_active": false, "kinetic_energy": "N 58%, O 16%"}, {"frequency_cm-1": 224, "symmetry": "Bu (⊥ b)", "relative_intensity": 3, "raman_active": false, "kinetic_energy": "Mn 65%, N 17%"}, {"frequency_cm-1": 231, "symmetry": "Bu (⊥ b)", "relative_intensity": 1, "raman_active": false, "kinetic_energy": "N 40%, C 28%, Mn 16%"}, {"frequency_cm-1": 242, "symmetry": "Ag", "relative_intensity": null, "raman_active": true, "kinetic_energy": "N 93%", "motion": "bends C₂N₃ groups"}, {"frequency_cm-1": 265, "symmetry": "Au (∥ b)", "relative_intensity": 3, "raman_active": false, "kinetic_energy": "N 50%, Mn 31%, C 17%", "motion": "stretches Mn–N"}, {"frequency_cm-1": 334, "symmetry": "Ag", "relative_intensity": null, "raman_active": true, "kinetic_energy": "O 74%"}, {"frequency_cm-1": 353, "symmetry": "Bu (⊥ b)", "relative_intensity": 2, "raman_active": false, "kinetic_energy": "O 62%, Mn 19%", "motion": "stretches Mn–O"}, {"frequency_cm-1": 498, "symmetry": "Bg", "relative_intensity": null, "raman_active": true, "kinetic_energy": "C 76%, N 19%", "motion": "bends C₂N₃ groups"}, {"frequency_cm-1": 500, "symmetry": "Au (∥ b)", "relative_intensity": 0, "raman_active": false, "kinetic_energy": "C 76%, N 20%", "motion": "bends C₂N₃ groups"}, {"frequency_cm-1": 514, "symmetry": "Bu (⊥ b)", "relative_intensity": 2, "raman_active": false, "kinetic_energy": "C 62%, N 38%", "motion": "bends C₂N₃ groups"}, {"frequency_cm-1": 526, "symmetry": "Ag", "relative_intensity": null, "raman_active": true, "kinetic_energy": "C 61%, N 39%", "motion": "bends C₂N₃ groups"}, {"frequency_cm-1": 529, "symmetry": "Bg", "relative_intensity": null, "raman_active": true, "kinetic_energy": "C 82%, N 18%", "motion": "bends C₂N₃ groups"}, {"frequency_cm-1": 537, "symmetry": "Au (∥ b)", "relative_intensity": 0, "raman_active": false, "kinetic_energy": "C 82%, N 18%", "motion": "bends C₂N₃ groups"}, {"frequency_cm-1": 678, "symmetry": "Bu (⊥ b)", "relative_intensity": 1, "raman_active": false, "kinetic_energy": "C 69%, N 30%", "motion": "bends C₂N₃ groups"}, {"frequency_cm-1": 682, "symmetry": "Ag", "relative_intensity": null, "raman_active": true, "kinetic_energy": "C 69%, N 31%", "motion": "bends C₂N₃ groups"}, {"frequency_cm-1": 714, "symmetry": "Au (∥ b)", "relative_intensity": 6, "raman_active": false, "kinetic_energy": "H 94%", "motion": "bends CH₄O groups"}, {"frequency_cm-1": 721, "symmetry": "Bg", "relative_intensity": null, "raman_active": true, "kinetic_energy": "H 93%", "motion": "bends CH₄O groups"}, {"frequency_cm-1": 972, "symmetry": "Ag", "relative_intensity": null, "raman_active": true, "kinetic_energy": "N 82%, C 17%", "motion": "stretches C–N symmetrically"}, {"frequency_cm-1": 974, "symmetry": "Bu (⊥ b)", "relative_intensity": 2, "raman_active": false, "kinetic_energy": "N 83%, C 17%", "motion": "stretches C–N symmetrically"}, {"frequency_cm-1": 1030, "symmetry": "Ag", "relative_intensity": null, "raman_active": true, "kinetic_energy": "C 48%, O 46%", "motion": "stretches C–O"}, {"frequency_cm-1": 1036, "symmetry": "Bu (⊥ b)", "relative_intensity": 7, "raman_active": false, "kinetic_energy": "C 48%, O 46%", "motion": "stretches C–O"}, {"frequency_cm-1": 1128, "symmetry": "Bu (⊥ b)", "relative_intensity": 1, "raman_active": false, "kinetic_energy": "H 87%", "motion": "bends CH₄O groups"}, {"frequency_cm-1": 1129, "symmetry": "Ag", "relative_intensity": null, "raman_active": true, "kinetic_energy": "H 87%", "motion": "bends CH₄O groups"}, {"frequency_cm-1": 1188, "symmetry": "Au (∥ b)", "relative_intensity": 0, "raman_active": false, "kinetic_energy": "H 79%, C 17%", "motion": "bends CH₄O groups"}, {"frequency_cm-1": 1189, "symmetry": "Bg", "relative_intensity": null, "raman_active": true, "kinetic_energy": "H 79%, C 17%", "motion": "bends CH₄O groups"}, {"frequency_cm-1": 1390, "symmetry": "Bg", "relative_intensity": null, "raman_active": true, "kinetic_energy": "N 98%", "motion": "stretches C–N antisymmetrically"}, {"frequency_cm-1": 1391, "symmetry": "Au (∥ b)", "relative_intensity": 9, "raman_active": false, "kinetic_energy": "N 98%", "motion": "stretches C–N antisymmetrically"}, {"frequency_cm-1": 1405, "symmetry": "Bu (⊥ b)", "relative_intensity": 4, "raman_active": false, "kinetic_energy": "H 82%", "motion": "bends CH₄O groups"}, {"frequency_cm-1": 1409, "symmetry": "Ag", "relative_intensity": null, "raman_active": true, "kinetic_energy": "H 82%", "motion": "bends CH₄O groups"}, {"frequency_cm-1": 1467, "symmetry": "Bu (⊥ b)", "relative_intensity": 0, "raman_active": false, "kinetic_energy": "H 90%", "motion": "bends CH₄O groups"}, {"frequency_cm-1": 1470, "symmetry": "Ag", "relative_intensity": null, "raman_active": true, "kinetic_energy": "H 91%", "motion": "bends CH₄O groups"}, {"frequency_cm-1": 1484, "symmetry": "Bg", "relative_intensity": null, "raman_active": true, "kinetic_energy": "H 96%", "motion": "bends CH₄O groups"}, {"frequency_cm-1": 1490, "symmetry": "Au (∥ b)", "relative_intensity": 2, "raman_active": false, "kinetic_energy": "H 96%", "motion": "bends CH₄O groups"}, {"frequency_cm-1": 1505, "symmetry": "Bu (⊥ b)", "relative_intensity": 0, "raman_active": false, "kinetic_energy": "H 96%", "motion": "bends CH₄O groups"}, {"frequency_cm-1": 1511, "symmetry": "Ag", "relative_intensity": null, "raman_active": true, "kinetic_energy": "H 96%", "motion": "bends CH₄O groups"}, {"frequency_cm-1": 2237, "symmetry": "Bg", "relative_intensity": null, "raman_active": true, "kinetic_energy": "C 65%, N 35%", "motion": "stretches C–N"}, {"frequency_cm-1": 2257, "symmetry": "Au (∥ b)", "relative_intensity": 100, "raman_active": false, "kinetic_energy": "C 65%, N 35%", "motion": "stretches C–N"}, {"frequency_cm-1": 2297, "symmetry": "Bu (⊥ b)", "relative_intensity": 13, "raman_active": false, "kinetic_energy": "C 66%, N 34%", "motion": "stretches C–N"}, {"frequency_cm-1": 2299, "symmetry": "Ag", "relative_intensity": null, "raman_active": true, "kinetic_energy": "C 66%, N 34%", "motion": "stretches C–N"}, {"frequency_cm-1": 2995, "symmetry": "Bu (⊥ b)", "relative_intensity": 3, "raman_active": false, "kinetic_energy": "H 97%", "motion": "stretches C–H symmetrically"}, {"frequency_cm-1": 2996, "symmetry": "Ag", "relative_intensity": null, "raman_active": true, "kinetic_energy": "H 97%", "motion": "stretches C–H symmetrically"}, {"frequency_cm-1": 3069, "symmetry": "Au (∥ b)", "relative_intensity": 1, "raman_active": false, "kinetic_energy": "H 90%", "motion": "stretches C–H antisymmetrically"}, {"frequency_cm-1": 3069, "symmetry": "Bg", "relative_intensity": null, "raman_active": true, "kinetic_energy": "H 90%", "motion": "stretches C–H antisymmetrically"}, {"frequency_cm-1": 3126, "symmetry": "Ag", "relative_intensity": null, "raman_active": true, "kinetic_energy": "H 91%", "motion": "stretches C–H antisymmetrically"}, {"frequency_cm-1": 3127, "symmetry": "Bu (⊥ b)", "relative_intensity": 0, "raman_active": false, "kinetic_energy": "H 91%", "motion": "stretches C–H antisymmetrically"}, {"frequency_cm-1": 3388, "symmetry": "Bu (⊥ b)", "relative_intensity": 78, "raman_active": false, "kinetic_energy": "H 94%", "motion": "stretches O–H"}, {"frequency_cm-1": 3391, "symmetry": "Ag", "relative_intensity": null, "raman_active": true, "kinetic_energy": "H 94%", "motion": "stretches O–H"}]}, "ground_state": {"method": "r²SCAN+rVV10", "program": "dft", "energy_above_hull_meV_per_atom": 295, "magnetic_order": "antiferromagnetic"}, "notes_on_the_results": {"notes": ["The Born charges, as means over directions and each element's atoms, are 2.62 for Mn, 0.95 for C, −1.16 for O, −1.22 for N and 0.17 for H. A line's dipole needn't follow from the mean Born charges, since their principal values run from 0.12 to 3.08 for C, from −1.60 to −0.74 for O, from −3.25 to −0.30 for N and from −0.17 to 1.37 for H.", "The polar mode at 53 cm⁻¹ is so soft that a small error in the forces would move it far.", "The lowest vibration at Γ, at 41i cm⁻¹, is too near zero to tell whether the crystal would distort."]}, "run_times": {"this_property": ["r²SCAN+rVV10 finite-difference Γ-point phonons with their ground state (46 atoms, 24 k-points, spin-polarised): 12 min on 16 vCPUs (AMD EPYC).", "r²SCAN+rVV10 single point with Berry-phase polarisation, 70 runs (46 atoms, 48 k-points, spin-polarised): 15 to 48 s each on 16 vCPUs (AMD EPYC), summing to 37 min.", "HSE06 single point (46 atoms, 6 k-points, spin-polarised): 26 s on 16 vCPUs (AMD EPYC).", "HSE06 DFPT permittivity and Born charges with their ground state (46 atoms, 6 k-points, further k-points of its own for the field's response, spin-polarised): 3.4 min on 32 vCPUs (AMD EPYC).", "Together these used 15 vCPU-hours."]}}